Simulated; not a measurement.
{"formula": "Ta4ZnC2P", "space_group": "P-6m2", "property": "relaxed structure and formation energy", "method": {"name": "r²SCAN", "program": "dft", "known_error": "On alloys and other crystals with few anions or none in our tests, it missed measured formation enthalpies by 0.05 eV per atom and volumes by 1.5% on average. Its competing phases and elements may have used any of our builds. Put on one zero, their energies agreed within 0.13 meV per atom in nine of ten, but about one magnetic run in fifty ended in another state."}, "notes": ["A learned potential took the relaxation's first steps, and DFT finished it. No distortion of lower symmetry was looked for, except any that an order of spins or orbitals brings, so the crystal may be unstable against one.", "The values with spin–orbit coupling rest on a further run, with no atom moved. All the others leave it out.", "The hull is built from a list of measured and predicted phases of these elements, in the same method. Most of those were relaxed by a learned potential and then loosely by DFT, which in a few left the potential's cell as it was.", "In our tests the cohesive energies of 22 transition metals missed by 0.4 eV per atom on average, and a compound carries its elements' errors in proportion.", "The states at the Fermi level are averaged over about 0.1 eV.", "A label such as Ta1 counts that element's sites, in the structure's order.", "Our list of phases has no other structure of this formula, so none was compared."], "structure": {"cell": {"a": 3.213, "c": 12.423}, "sites": [["Ta", "2g", 0, 0, 0.3615], ["Ta", "2h", "1/3", "2/3", 0.1724], ["Zn", "1a", 0, 0, 0], ["C", "2i", "2/3", "1/3", 0.2621], ["P", "1d", "1/3", "2/3", 0.5]], "relaxed_in": "r²SCAN", "before_relaxation": {"source": "a calculated one from the Open Quantum Materials Database", "space_group": "P-6m2", "cell": {"a": 3.222, "c": 12.525}, "sites": [["Ta", "2g", 0, 0, 0.3614], ["Ta", "2h", "1/3", "2/3", 0.1729], ["Zn", "1a", 0, 0, 0], ["C", "2i", "2/3", "1/3", 0.2623], ["P", "1d", "1/3", "2/3", 0.5]]}}, "values": {"formation_energy_eV_per_atom": -0.635, "energy_above_hull_meV_per_atom": 67, "cohesive_energy_eV_per_atom": 7.12, "band_gap_eV": 0.0, "states_at_fermi_level_per_eV_per_atom": 0.32, "unenhanced_sommerfeld_coefficient_mJ_per_K2_per_mol_of_atoms": 0.76, "density_g_per_cm3": 12.62, "volume_Å3_per_atom": 13.88, "magnetic_order": "none", "formation_energy_with_spin_orbit_eV_per_atom": -0.634, "band_gap_with_spin_orbit_eV": 0.0, "states_at_fermi_level_with_spin_orbit_per_eV_per_atom": 0.31, "dimensions_of_bonding": 3, "is_polar": false, "nearest_neighbours_Å": {"Ta–C": 2.16, "Ta–P": 2.53, "Ta–Zn": 2.83}, "neighbours": {"Ta1": "3 C at 2.23 Å, 3 P at 2.53 Å and 10 Ta (3 at 2.99, 6 at 3.21 and 1 at 3.44 Å) [TaC₃P₃ octahedron, angles 79 to 94°]", "Ta2": "3 C at 2.16 Å, 3 Zn at 2.83 Å and 9 Ta (3 at 2.99 and 6 at 3.21 Å)", "Zn": "6 Ta at 2.83 Å and 6 Zn at 3.21 Å [anticuboctahedron]", "C": "6 Ta (3 at 2.16 and 3 at 2.23 Å)", "P": "6 Ta at 2.53 Å"}, "lowest_mixture_of_other_formulas": [{"formula": "Ta4C3", "space_group": "R-3m", "share_of_atoms": 0.525, "formation_energy_eV_per_atom": -0.715, "structure_is_from": "our own calculations"}, {"formula": "TaP", "space_group": "I4_1md", "share_of_atoms": 0.25, "formation_energy_eV_per_atom": -1.028, "structure_is_from": "the Materials Project"}, {"formula": "Ta3Zn3C", "space_group": "Fd-3m", "share_of_atoms": 0.175, "formation_energy_eV_per_atom": -0.394, "structure_is_from": "Alexandria"}, {"formula": "Zn", "share_of_atoms": 0.05}], "energy_above_that_mixture_meV_per_atom": 67}, "notes_on_the_results": {"notes": ["Through its 3 C and 3 P, Ta1 shares a face with 1 Ta, edges with 9 Ta, and corners with 9 Ta (Ta–C/P–Ta 137 to 177°). Through its 3 C, Ta2 shares edges with 3 Ta, and corners with 9 Ta (Ta–C–Ta 96 to 177°). That count leaves out Zn.", "The formation energy is relative to bcc Ta, hcp Zn, graphite and black P (measured enthalpies usually start from red P or else from white P, which lies higher).", "No lower state came from starting with parallel spins."]}, "run_times": {"relaxation_and_ground_state": ["The learned potential PET-MAD, first guess at the structure, which DFT may not use (8 atoms): 14 s on 4 vCPUs (Intel Xeon).", "r²SCAN single point, 5 runs (8 atoms): from 6 s (363 k-points, light settings) to 12 s (900 k-points) on 4 vCPUs (AMD EPYC), summing to 44 s.", "r²SCAN relaxation (8 atoms, 432 k-points, 6 steps): 13 s on 4 vCPUs (AMD EPYC).", "r²SCAN relaxation (8 atoms, 900 k-points, 4 steps): 10 s on 16 vCPUs (AMD EPYC).", "r²SCAN single point with band energies (8 atoms, 576 k-points, bands at 184 k-points): 16 s on 4 vCPUs (AMD EPYC).", "r²SCAN single point with density of states (8 atoms, 243 k-points, 1,944-point k-mesh for the density of states): 17 s on 4 vCPUs (AMD EPYC).", "r²SCAN+SOC single point with density of states (8 atoms, 243 k-points, 1,944-point k-mesh for the density of states): 14 s on 16 vCPUs (AMD EPYC).", "Together these used 13 vCPU-minutes."]}}